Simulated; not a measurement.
{"material": "monolayer WSSe (S side down) on graphite", "family": "contacts to monolayer semiconductors", "design": {"channel": "S-down-WSSe", "contact": "graphite", "face": null}, "system": "monolayer WSSe (S side down) on graphite", "channel": "WSSe (S side down)", "contact": "graphite", "contact_structure": "Bernal", "contact_face": "(0001)", "method": "One unstrained sheet on a slab of the contact, relaxed in r²SCAN+rVV10 by our DFT code, with 0.1 eV of Gaussian smearing, from a structure that the learned potential PET-MAD had chosen and relaxed. The free sheet's HSE06 band edges, with spin–orbit shifts from r²SCAN in VASP, are placed by the electrostatic potential at the sheet's innermost atoms. The values are the cells' weighted mean.", "check_against_measurements": {"summary": "Against published spectra of 18 monolayers on clean conductors (such as those of Bruix et al.), hole barriers were 0.20 eV off (root mean square, and 0.64 at worst), and the change from one channel to another 0.13 eV off, while three monolayer transistors' electron barriers (Xing et al. and Liu et al.) were 0.16 to 0.63 eV under the calculated ones. The change from one contact to another is much less sure: in those spectra it was 0.23 eV off, no better than predicting no change (0.20), and in devices, mostly of thicker flakes that were calculated as one sheet, it was 0.34 eV off against 0.42, a gain that rests on one laboratory's series, with only 5 of 14 large calculated changes measured at half their size or more. One more measured contact gave no result, as its relaxation didn't settle. A later comparison, with one spectrum each of MoSSe, WSSe, PtTe₂, phosphorene, arsenene and PbI₂ (such as that of Sakano et al.), was worse: their hole barriers were 0.38 eV off (0.73 for phosphorene), and a change of channel 0.41 eV, against 0.73 for predicting none. Beyond those, only the dichalcogenides of Mo and W, PtSe₂, InSe and GaSe were compared. The other properties, the metallic compounds and most of the other contacts weren't.", "properties": {"electron barrier": {"bar": "missed, with an error of 0.23 eV in a change of contact in spectra, against 0.20 for predicting no change, though it met the bar in devices and, over all the spectra, for a change of channel", "least_change_taken_as_resolved": "0.45 eV"}, "hole barrier": {"bar": "missed, with an error of 0.23 eV in a change of contact in spectra, against 0.20 for predicting no change, though it met the bar in devices and, over all the spectra, for a change of channel", "least_change_taken_as_resolved": "0.45 eV"}}, "failed": {"a barrier's change between two contacts, against spectra": "an error in a change of 0.23 eV, against a bar of 0.40 and 0.20 for predicting no change, though it beat that against devices"}}, "limits": "This is an ideal, clean and static contact to an undoped sheet, unlike a metal that is evaporated straight onto one. The free sheet's edges are moved rigidly, which leaves out the contact's screening of the gap and the mixing of their states. Barriers read from transistors can be far lower. Only pure Fe, Co and Ni have spin, and no charge density wave is looked for, though a contact's free top layer can relax into one. The sheet can shift one thin slab's work function by up to about 0.3 eV.", "notes": ["its edges are moved with the potential at its middle, so once carriers enter a band that lies on one side, the barriers can be off by about 0.3 eV"], "definitions": "The electron barrier is the sheet's conduction edge less the Fermi level, and the hole barrier the Fermi level less its valence edge. The spacing is between the two facing planes of atoms. The work of separation parts the two without letting either relax.", "free_sheet": {"structure": "Janus 2H", "lattice_A": [3.233, 3.233], "ionisation_energy_eV": 5.964, "electron_affinity_eV": 4.034}, "values": {"electron_barrier_eV": 0.469, "hole_barrier_eV": 1.461, "work_function_of_slab_underside_eV": 4.307, "vacuum_level_change_on_adding_sheet_eV": -0.511, "rigid_work_of_separation_J_per_m2": 0.329, "spacing_between_outer_planes_A": 3.442}, "cells": [{"contact_thickness": "3 layers", "contact_strains": [-0.0046, -0.0046], "area_A2": 36.21, "weight": 0.553, "values": {"electron_barrier_eV": 0.459, "hole_barrier_eV": 1.471, "work_function_of_slab_underside_eV": 4.274, "vacuum_level_change_on_adding_sheet_eV": -0.489, "rigid_work_of_separation_J_per_m2": 0.333, "spacing_between_outer_planes_A": 3.395}, "largest_force_eV_per_A": 0.018, "structure_from_learned_potential": {"cell_A": [[6.466, 0.0, 0.0], [-3.233, 5.6, 0.0], [0.0, 0.0, 27.898]], "symbols": ["W", "S", "Se", "W", "S", "Se", "W", "S", "Se", "W", "S", "Se", "C", "C", "C", "C", "C", "C", "C", "C", "C", "C", "C", "C", "C", "C", "C", "C", "C", "C", "C", "C", "C", "C", "C", "C", "C", "C", "C", "C", "C", "C", "C", "C", "C", "C", "C", "C", "C", "C", "C", "C", "C", "C"], "positions_A": [[0.745, 2.3, 19.202], [0.747, 4.165, 17.67], [0.745, 4.168, 20.898], [-0.873, 5.099, 19.2], [-0.87, 6.966, 17.67], [-0.871, 6.966, 20.897], [3.977, 2.302, 19.201], [3.977, 4.167, 17.664], [3.978, 4.167, 20.898], [2.362, 5.099, 19.202], [2.362, 6.966, 17.672], [2.361, 6.967, 20.897], [0.078, 0.008, 14.26], [2.387, 0.808, 14.251], [0.54, 2.408, 14.253], [-1.308, 4.008, 14.256], [4.696, 1.608, 14.253], [2.849, 3.208, 14.262], [1.002, 4.808, 14.253], [2.387, 4.541, 14.262], [-1.77, 5.341, 14.257], [-0.384, 1.341, 14.251], [4.234, 2.941, 14.258], [3.772, 0.541, 14.255], [1.925, 2.141, 14.254], [0.078, 3.741, 14.25], [0.0, 0.0, 10.686], [2.309, 0.8, 10.686], [0.462, 2.4, 10.686], [-1.386, 4.0, 10.686], [4.619, 1.6, 10.686], [2.771, 3.2, 10.686], [0.924, 4.8, 10.686], [5.08, 0.267, 10.686], [0.924, 1.067, 10.686], [-0.924, 2.666, 10.686], [3.695, 4.266, 10.686], [3.233, 1.867, 10.686], [1.386, 3.466, 10.686], [-0.462, 5.066, 10.686], [0.0, 0.0, 7.0], [2.309, 0.8, 7.0], [0.462, 2.4, 7.0], [-1.386, 4.0, 7.0], [4.619, 1.6, 7.0], [2.771, 3.2, 7.0], [0.924, 4.8, 7.0], [2.309, 4.533, 7.0], [-1.847, 5.333, 7.0], [-0.462, 1.333, 7.0], [4.157, 2.933, 7.0], [3.695, 0.533, 7.0], [1.847, 2.133, 7.0], [0.0, 3.733, 7.0]]}, "structure_after_dft": {"cell_A": [[6.466, 0.0, 0.0], [-3.233, 5.6, 0.0], [0.0, 0.0, 27.898]], "symbols": ["W", "S", "Se", "W", "S", "Se", "W", "S", "Se", "W", "S", "Se", "C", "C", "C", "C", "C", "C", "C", "C", "C", "C", "C", "C", "C", "C", "C", "C", "C", "C", "C", "C", "C", "C", "C", "C", "C", "C", "C", "C", "C", "C", "C", "C", "C", "C", "C", "C", "C", "C", "C", "C", "C", "C"], "positions_A": [[0.747, 2.302, 18.978], [0.748, 4.168, 17.448], [0.747, 4.169, 20.675], [-0.869, 5.102, 18.976], [-0.87, 6.97, 17.448], [-0.869, 6.968, 20.675], [3.98, 2.303, 18.977], [3.978, 4.17, 17.447], [3.98, 4.17, 20.674], [2.363, 5.103, 18.978], [2.363, 6.97, 17.448], [2.363, 6.969, 20.676], [0.067, 0.006, 14.056], [2.376, 0.805, 14.047], [0.528, 2.405, 14.051], [-1.319, 4.005, 14.056], [4.685, 1.605, 14.051], [2.837, 3.205, 14.06], [0.99, 4.805, 14.05], [2.376, 4.539, 14.059], [-1.781, 5.339, 14.054], [-0.395, 1.339, 14.049], [4.223, 2.938, 14.058], [3.761, 0.539, 14.049], [1.914, 2.139, 14.052], [0.066, 3.738, 14.051], [0.0, 0.0, 10.716], [2.309, 0.8, 10.716], [0.462, 2.4, 10.716], [-1.386, 4.0, 10.716], [4.619, 1.6, 10.716], [2.771, 3.2, 10.716], [0.924, 4.8, 10.716], [5.08, 0.267, 10.716], [0.924, 1.067, 10.716], [-0.924, 2.666, 10.716], [3.695, 4.266, 10.716], [3.233, 1.867, 10.716], [1.386, 3.466, 10.716], [-0.462, 5.066, 10.716], [0.0, 0.0, 7.366], [2.309, 0.8, 7.366], [0.462, 2.4, 7.366], [-1.386, 4.0, 7.366], [4.619, 1.6, 7.366], [2.771, 3.2, 7.366], [0.924, 4.8, 7.366], [2.309, 4.533, 7.366], [-1.847, 5.333, 7.366], [-0.462, 1.333, 7.366], [4.157, 2.933, 7.366], [3.695, 0.533, 7.366], [1.847, 2.133, 7.366], [0.0, 3.733, 7.366]]}}, {"contact_thickness": "3 layers", "contact_strains": [0.0057, 0.0057], "area_A2": 63.36, "weight": 0.447, "values": {"electron_barrier_eV": 0.482, "hole_barrier_eV": 1.448, "work_function_of_slab_underside_eV": 4.347, "vacuum_level_change_on_adding_sheet_eV": -0.539, "rigid_work_of_separation_J_per_m2": 0.323, "spacing_between_outer_planes_A": 3.501}, "largest_force_eV_per_A": 0.028, "structure_from_learned_potential": {"cell_A": [[-1.616, 8.4, 0.0], [-6.466, -5.6, 0.0], [0.0, 0.0, 27.91]], "symbols": ["W", "S", "Se", "W", "S", "Se", "W", "S", "Se", "W", "S", "Se", "W", "S", "Se", "W", "S", "Se", "W", "S", "Se", "C", "C", "C", "C", "C", "C", "C", "C", "C", "C", "C", "C", "C", "C", "C", "C", "C", "C", "C", "C", "C", "C", "C", "C", "C", "C", "C", "C", "C", "C", "C", "C", "C", "C", "C", "C", "C", "C", "C", "C", "C", "C", "C", "C", "C", "C", "C", "C", "C", "C", "C", "C", "C", "C", "C", "C", "C", "C", "C", "C", "C", "C", "C", "C", "C", "C", "C", "C", "C", "C", "C", "C"], "positions_A": [[-8.556, 0.003, 19.212], [-8.554, 1.868, 17.682], [-8.556, 1.87, 20.908], [-10.173, 2.803, 19.212], [-10.172, 4.669, 17.681], [-10.172, 4.67, 20.908], [-6.939, 2.802, 19.212], [-6.938, 4.667, 17.682], [-6.94, 4.669, 20.908], [-8.557, 5.603, 19.212], [-8.554, 7.469, 17.682], [-8.556, 7.47, 20.909], [-3.708, 2.803, 19.212], [-3.707, 4.668, 17.682], [-3.707, 4.67, 20.909], [-5.324, 5.603, 19.213], [-5.322, 7.47, 17.682], [-5.323, 7.47, 20.909], [-6.94, 8.404, 19.212], [-6.939, 10.268, 17.676], [-6.94, 10.269, 20.91], [0.04, -0.018, 14.252], [-0.768, 4.182, 14.245], [-1.576, 1.849, 14.244], [-2.384, -0.484, 14.245], [-3.192, -2.817, 14.246], [-2.384, 6.049, 14.245], [-3.192, 3.716, 14.253], [-4.0, 1.382, 14.268], [-4.809, -0.951, 14.252], [-5.617, -3.284, 14.245], [-5.617, 3.249, 14.269], [-6.426, 0.916, 14.267], [-6.695, 2.316, 14.267], [-5.887, -1.884, 14.248], [-0.229, 1.382, 14.247], [-1.037, -0.951, 14.242], [-3.462, 5.115, 14.243], [-1.037, 5.582, 14.251], [-1.845, 3.249, 14.248], [-2.653, 0.916, 14.252], [-3.462, -1.418, 14.242], [-4.27, -3.75, 14.253], [-4.27, 2.782, 14.269], [-5.078, 0.449, 14.267], [0.0, 0.0, 10.663], [-0.808, 4.2, 10.663], [-1.616, 1.867, 10.663], [-2.425, -0.467, 10.663], [-3.233, -2.8, 10.663], [-2.425, 6.066, 10.663], [-3.233, 3.733, 10.663], [-4.041, 1.4, 10.663], [-4.85, -0.933, 10.663], [-5.658, -3.266, 10.663], [-5.658, 3.266, 10.663], [-6.466, 0.933, 10.663], [-1.347, 7.0, 10.663], [-0.539, 2.8, 10.663], [-1.347, 0.467, 10.663], [-3.772, 6.533, 10.663], [-4.58, 4.2, 10.663], [-2.155, 4.666, 10.663], [-2.964, 2.333, 10.663], [-3.772, 0.0, 10.663], [-4.58, -2.333, 10.663], [-7.005, 3.733, 10.663], [-5.388, 1.867, 10.663], [-6.197, -0.467, 10.663], [0.0, 0.0, 7.0], [-0.808, 4.2, 7.0], [-1.616, 1.867, 7.0], [-2.425, -0.467, 7.0], [-3.233, -2.8, 7.0], [-2.425, 6.066, 7.0], [-3.233, 3.733, 7.0], [-4.041, 1.4, 7.0], [-4.85, -0.933, 7.0], [-5.658, -3.266, 7.0], [-5.658, 3.266, 7.0], [-6.466, 0.933, 7.0], [-6.735, 2.333, 7.0], [-5.927, -1.867, 7.0], [-0.269, 1.4, 7.0], [-1.078, -0.933, 7.0], [-3.502, 5.133, 7.0], [-1.078, 5.6, 7.0], [-1.886, 3.266, 7.0], [-2.694, 0.933, 7.0], [-3.502, -1.4, 7.0], [-4.311, -3.733, 7.0], [-4.311, 2.8, 7.0], [-5.119, 0.467, 7.0]]}, "structure_after_dft": {"cell_A": [[-1.616, 8.4, 0.0], [-6.466, -5.6, 0.0], [0.0, 0.0, 27.91]], "symbols": ["W", "S", "Se", "W", "S", "Se", "W", "S", "Se", "W", "S", "Se", "W", "S", "Se", "W", "S", "Se", "W", "S", "Se", "C", "C", "C", "C", "C", "C", "C", "C", "C", "C", "C", "C", "C", "C", "C", "C", "C", "C", "C", "C", "C", "C", "C", "C", "C", "C", "C", "C", "C", "C", "C", "C", "C", "C", "C", "C", "C", "C", "C", "C", "C", "C", "C", "C", "C", "C", "C", "C", "C", "C", "C", "C", "C", "C", "C", "C", "C", "C", "C", "C", "C", "C", "C", "C", "C", "C", "C", "C", "C", "C", "C", "C"], "positions_A": [[-8.556, 0.003, 19.183], [-8.555, 1.868, 17.651], [-8.556, 1.869, 20.881], [-10.171, 2.803, 19.182], [-10.173, 4.67, 17.652], [-10.172, 4.67, 20.881], [-6.939, 2.803, 19.182], [-6.939, 4.669, 17.652], [-6.94, 4.67, 20.881], [-8.556, 5.603, 19.182], [-8.555, 7.471, 17.652], [-8.556, 7.469, 20.881], [-3.707, 2.803, 19.183], [-3.708, 4.67, 17.652], [-3.707, 4.67, 20.881], [-5.323, 5.604, 19.183], [-5.323, 7.471, 17.652], [-5.322, 7.47, 20.881], [-6.939, 8.404, 19.183], [-6.939, 10.27, 17.651], [-6.94, 10.27, 20.881], [0.041, -0.017, 14.149], [-0.767, 4.183, 14.144], [-1.575, 1.85, 14.142], [-2.384, -0.484, 14.147], [-3.192, -2.817, 14.149], [-2.384, 6.05, 14.149], [-3.192, 3.716, 14.152], [-4.0, 1.383, 14.162], [-4.808, -0.95, 14.151], [-5.617, -3.283, 14.142], [-5.617, 3.25, 14.162], [-6.425, 0.916, 14.162], [-6.695, 2.316, 14.162], [-5.886, -1.884, 14.145], [-0.228, 1.383, 14.144], [-1.037, -0.95, 14.146], [-3.461, 5.116, 14.149], [-1.037, 5.582, 14.152], [-1.845, 3.25, 14.145], [-2.653, 0.916, 14.15], [-3.461, -1.417, 14.147], [-4.27, -3.75, 14.151], [-4.269, 2.783, 14.163], [-5.078, 0.449, 14.163], [0.0, 0.0, 10.656], [-0.808, 4.2, 10.656], [-1.616, 1.867, 10.656], [-2.425, -0.467, 10.656], [-3.233, -2.8, 10.656], [-2.425, 6.066, 10.656], [-3.233, 3.733, 10.656], [-4.041, 1.4, 10.656], [-4.85, -0.933, 10.656], [-5.658, -3.266, 10.656], [-5.658, 3.266, 10.656], [-6.466, 0.933, 10.656], [-1.347, 7.0, 10.656], [-0.539, 2.8, 10.656], [-1.347, 0.467, 10.656], [-3.772, 6.533, 10.656], [-4.58, 4.2, 10.656], [-2.155, 4.666, 10.656], [-2.964, 2.333, 10.656], [-3.772, 0.0, 10.656], [-4.58, -2.333, 10.656], [-7.005, 3.733, 10.656], [-5.388, 1.867, 10.656], [-6.197, -0.467, 10.656], [0.0, 0.0, 7.14], [-0.808, 4.2, 7.14], [-1.616, 1.867, 7.14], [-2.425, -0.467, 7.14], [-3.233, -2.8, 7.14], [-2.425, 6.066, 7.14], [-3.233, 3.733, 7.14], [-4.041, 1.4, 7.14], [-4.85, -0.933, 7.14], [-5.658, -3.266, 7.14], [-5.658, 3.266, 7.14], [-6.466, 0.933, 7.14], [-6.735, 2.333, 7.14], [-5.927, -1.867, 7.14], [-0.269, 1.4, 7.14], [-1.078, -0.933, 7.14], [-3.502, 5.133, 7.14], [-1.078, 5.6, 7.14], [-1.886, 3.266, 7.14], [-2.694, 0.933, 7.14], [-3.502, -1.4, 7.14], [-4.311, -3.733, 7.14], [-4.311, 2.8, 7.14], [-5.119, 0.467, 7.14]]}}], "notes_on_the_results": {"notes": ["the sheet is polar, so its ionisation energy and affinity are those of the side that faces the contact; on the free sheet's far side the vacuum level differs from that side's by −0.71 eV, in r²SCAN"]}, "run_times": ["starting structure from the learned potential PET-MAD, 2 runs (54 to 93 atoms): 37 to 79 s each on 16 vCPUs (AMD EPYC).", "r²SCAN+rVV10 relaxation in our DFT code, 2 runs (54 to 93 atoms): 112 to 574 s each on 16 vCPUs (AMD EPYC, Intel Xeon).", "r²SCAN+rVV10 single point in our DFT code (54 atoms): 70 s on 16 vCPUs (AMD EPYC).", "r²SCAN+rVV10 single points on the whole and its two parts in our DFT code, 2 runs (54 to 93 atoms): 135 to 237 s each on 16 vCPUs (Intel Xeon).", "r²SCAN+rVV10 single point in our DFT code (93 atoms): 145 s on 60 vCPUs (Intel Xeon)."]}